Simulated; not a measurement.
{"formula": "TiMnRuSn", "space_group": "I-4m2", "property": "altermagnetism and spin splitting", "method": {"name": "r²SCAN", "program": "dft", "known_error": "Its classing of a given order agreed with a second analysis for all 137 antiferromagnets in our tests, so it is as sure as the calculated order and structure."}, "notes": ["In the calculated order, spins are opposed in half of the Mn–Mn pairs at 4.43 Å and in all at 4.56 Å. The real crystal's pattern can be another.", "The values leave out spin–orbit coupling.", "The remaining notes are on the crystal's structure and ground state.", "r²SCAN can choose the wrong magnetic order, or give one to a crystal that really has none."], "caution": "The crystal's structure or ground state is in some doubt; see the notes after the results.", "values": {"is_altermagnet": false, "largest_spin_moment_within_a_sphere_μB": 3.7}, "structure": {"cell": {"a": 4.564, "c": 6.072}, "sites": [["Ti", "2a", 0, 0, 0], ["Mn", "2c", 0, 0.5, 0.25], ["Ru", "2d", 0, 0.5, 0.75], ["Sn", "2b", 0, 0, 0.5]], "relaxed_in": "r²SCAN", "starting_structure": "a calculated one from the Open Quantum Materials Database"}, "ground_state": {"method": "r²SCAN", "program": "dft", "energy_above_hull_meV_per_atom": 78, "magnetic_order": "antiferromagnetic"}, "notes_on_the_results": {"notes": ["It isn't an altermagnet, since a translation takes one spin's atoms to the other's, which makes the two spins' bands the same at every k-point. None of the orders that were searched is one.", "The remaining notes are on the crystal's structure and ground state.", "The crystal's relaxation began in space group F-43m with 4 atoms in the primitive cell, and didn't keep that symmetry.", "Calculated moments can open a gap as narrow as this crystal's in one that is really a metal, as r²SCAN's do in TaSe₂, though a real gap may also be wider."]}}